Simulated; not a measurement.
{"formula": "Pd4Zn8In", "space_group": "Pmm2", "property": "plasma frequency and Fermi velocity", "method": {"name": "r²SCAN", "program": "The DFT code and BoltzTraP2 26.3.1", "known_error": "In our tests on 28 metals, its plasma frequencies missed the measured ones by 13% in the median and were mostly too high, most of all in the magnets Fe and FeSn, at 1.7 and 2.6 times the measured."}, "notes": ["BoltzTraP2 interpolated the bands from 1296 irreducible k-points. The sums over the Fermi surface are at 300 K, without spin–orbit coupling. The plasma frequency is Drude's, unscreened. All electrons are taken to have one mean free path λ, which isn't calculated. Correlations that make electrons heavier are left out."], "values": {"plasma_frequency_eV": 5.93, "rms_fermi_velocity_1e5_m_per_s": 7.75, "resistivity_times_mean_free_path_1e-16_ohm_m2": 12.7, "lowest_plasma_frequency_eV": 4.67, "highest_plasma_frequency_eV": 7.36, "resistivity_times_mean_free_path_along_best_axis_1e-16_ohm_m2": 8.63, "resistivity_times_mean_free_path_along_worst_axis_1e-16_ohm_m2": 21.7}, "structure": {"cell": {"a": 2.849, "b": 4.232, "c": 16.342}, "sites": [["Pd", "1a", 0, 0, 0], ["Pd", "1b", 0, 0.5, 0.1833], ["Pd", "1c", 0.5, 0, 0.4182], ["Pd", "1d", 0.5, 0.5, 0.6123], ["Zn", "1a", 0, 0, 0.2804], ["Zn", "1a", 0, 0, 0.5545], ["Zn", "1b", 0, 0.5, 0.4669], ["Zn", "1b", 0, 0.5, 0.8972], ["Zn", "1c", 0.5, 0, 0.139], ["Zn", "1c", 0.5, 0, 0.8631], ["Zn", "1d", 0.5, 0.5, 0.0422], ["Zn", "1d", 0.5, 0.5, 0.3222], ["In", "1a", 0, 0, 0.7163]], "relaxed_in": "r²SCAN", "starting_structure": "a calculated one from the Alexandria database"}, "ground_state": {"method": "r²SCAN", "program": "dft", "energy_above_hull_meV_per_atom": 88, "magnetic_order": "none"}, "notes_on_the_results": {"notes": ["The plasma frequency is 7.36 eV along b, 5.44 along a and 4.67 along c, with a root mean square of 5.93. On their own k-mesh, these sums have 0.34 states per eV and atom at the Fermi level.", "The resistivity times λ is 8.63 × 10⁻¹⁶ Ω m² along b, 13.4 along a and 21.7 along c, with a harmonic mean of 12.7."]}, "run_times": {"this_property": ["r²SCAN single point with band energies, 8 runs (13 atoms, 224 k-points): from 25 s (bands at 84 k-points) to 75 s (bands at 648 k-points) on 16 vCPUs, summing to 6.2 min.", "BoltzTraP2, band interpolation and Boltzmann transport, 4 runs (13 atoms, 9 bands): from 9 s (84 irreducible k-points) to 19 s (1,296 irreducible k-points) on 4 vCPUs (AMD EPYC), summing to 55 s.", "Together these used 1.7 vCPU-hours."]}}